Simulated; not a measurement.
{"title": "First ligand exchange, on amorphous InGaZnO₄ with 6.9 OH per nm²: InCp binds at O–H and loses Cp as CpH", "sort": "first ligand exchange", "process": "Steps of this sort occur in a precursor's half-cycle of atomic layer deposition. These molecules and this surface are one of many combinations that were calculated for comparison, and need not be a working process.", "equation": "O–H* + InCp → O–In* + CpH", "notation": "A star marks what is bound to the surface. Cp is cyclopentadienyl.", "surface": "amorphous InGaZnO₄ with 6.9 OH per nm²", "molecules": ["InCp, (cyclopentadienyl)indium", "CpH, cyclopentadiene"], "series": [{"series": "on several surfaces: InCp binds at X–H and loses Cp as CpH", "what_changes": "the surface", "here": "amorphous InGaZnO₄ with 6.9 OH per nm²"}], "method": {"slab": "The slab was cut from a glass that the learned potential PET-MAD-S 1.6 quenched from the melt, and that r²SCAN+rVV10 relaxed to zero stress. Its lower part is held, and carries three split water molecules. That potential placed the water, and annealed the slab, and r²SCAN+rVV10 then chose among several forms. This is one patch of 1.2 nm² of one glass, whose sites differ from each other and from other patches'. For this record DFT relaxed all but the 49 held atoms of the slab's 105 (Ga₁₂In₁₂Zn₁₂H₁₄O₅₅), in a periodic cell of 10.83 by 10.76 Å at 88° (1.16 nm²) that is 30 Å high. Any DFT that went into making the slab beforehand, as for its lattice constants, was done in our DFT code, another plane-wave PAW code.", "dft": "Plane-wave PAW DFT in VASP 6.6.1, with a cutoff of 500 eV, the Γ point alone, Gaussian smearing of 0.01 eV and a dipole correction. Each gas is one molecule in a box, at the same cutoff. The PAW datasets are VASP's C_GW_new, Ga_d, H_GW, In_d, O_GW_new and Zn_GW, whose projectors are applied in real space on slabs. Structures were converged on r²SCAN+rVV10's own forces, to 0.03 eV/Å unless a doubt says otherwise, by our optimiser, in which a learned potential only chooses the next point. Each energy is then a single point from a fresh start, with its total moment held at a whole number. Where a closed shell on a slab had orbitals that polarise easily, or a narrow gap, a start with opposed moments was tried too, and a triplet if that won, if the gap was narrow or, in r²SCAN+rVV10, if one atom had filled and empty levels close together. A molecule with a small gap was tried at other total moments. Other methods began from r²SCAN+rVV10's moments, and on a slab kept an open shell's total. The lowest state is given, and that search can miss a lower one. The values in HSE06-D3(BJ), rev-vdW-DF2 and RPBE are such single points on r²SCAN+rVV10's structures, and not those methods' own minima or saddles. RPBE has no dispersion term, so can put a state that dispersion binds, as it does a large adsorbed molecule, far too high. Short launches in RPBE start each run, seed its spins, and print the charges of r²SCAN+rVV10's orbitals, which they then hold still. Their energies and forces, of which VASP can warn, aren't used.", "search": "Paths were searched with the potential PET-MAD (PET-MAD-S 1.6, learned from r²SCAN without spin), with D3(BJ) added. From 32 choices of reacting atoms it relaxed 196 poses with the bonds half made, tried to climb from 32 of them to saddles, and drove the bonds from 20 other starts, and found 41 paths, repeats included. The choices were of these sorts: at an OH bonded to one Ga, with that group's own hydrogen; at an OH bonded to two Zn, with that group's own hydrogen; at an OH bonded to one Ga and one In, with that group's own hydrogen; at an OH bonded to one Ga, with the proton of a neighbour, an OH bonded to one Ga; at an OH bonded to two Zn, with the proton of a neighbour, an OH bonded to one In and one Zn; at an OH bonded to one Ga, with the proton of a neighbour, an OH bonded to two Zn; at an OH bonded to one Ga and one In, with the proton of a neighbour, an OH bonded to one Ga and one In; at an OH bonded to one Ga and one In, with that group's own hydrogen, from a start that also touches an OH bonded to two Zn; and 3 more. A second learned potential made 180 further searches for saddles and relaxed 200 poses of the adsorbed gas. 9 of the lowest paths were then tried in DFT. The record gives one that runs downhill from the gas if there is one, and otherwise the lowest, preferring those without side reactions. Each saddle has a negative curvature in DFT, and was followed down on both sides. A lower path, or another reaction altogether, may exist. Any barrier between the gas and the path's start wasn't searched for in DFT.", "zero_point_terms": "They are harmonic, from the vibrations of 18 atoms at and around the reacting bonds, with all the others held. Each is for r²SCAN+rVV10's own states, and needn't suit a method whose value is between others. DFT's are from central differences of 0.03 Å, which soften the turning of an X–H, so that a free H₂'s or HF's reads up to about 200i cm⁻¹. "}, "known_errors": ["This sort of step missed our check against measurements. Against 4 measured apparent activation energies, of silanes with silica's OH and of water with Al–CH₃, with zero-point terms added, r²SCAN+rVV10 was off by 0.27 eV on average (31% of their mean size), and too low in 2. On the same structures the error was 0.26 eV (30%) in HSE06-D3(BJ), 0.28 eV (33%) in rev-vdW-DF2, 0.48 eV (56%) in RPBE. Of 5 differences over 0.3 eV between those cases, r²SCAN+rVV10 had the right sign in 3, and was off by 0.45 eV (55%) on average. One reference was measured in supercritical CO₂, and one is our slope through two measured rates. No barrier of a metal precursor, or on a nitride, was checked. As a rough test of energies, one molecule's ligand exchanges in r²SCAN+rVV10 released this share of a whole cycle's measured heat, which includes the film's condensation: 72% for Al₂O₃. These checks, and any counts of repeated searches, are from calculations in our DFT code, another code. On our DFT code's structures for 81 cases, VASP's barriers and energies differed from that code's by a mean 0.016 eV in r²SCAN+rVV10 (1.4% of their mean size), by 0.009 eV or less in HSE06-D3(BJ) and RPBE (under 1%), and by 0.031 eV in rev-vdW-DF2 (3%). In the 38 quickest of 64 cases that were repeated whole, r²SCAN+rVV10's values differed by a median 0.013 eV (1%). But three of those searches ended with another path or site, and had values up to fourfold, or 1.5 eV, apart.", "In 97 random steps of this kind, searched with one potential, a second search with twice the tries found a path more than 0.1 eV lower, or one with no barrier, in 16, where barriers averaged 0.9 eV. Three slower ones hadn't ended, and neither search can find a mechanism that wasn't among its routes.", "In our DFT code, a finer k-mesh moved barriers and reaction energies by under 0.01 eV on average (under 1%), and by 0.17 eV at most.", "Energies are electronic ones, extrapolated to no smearing, with no zero-point, thermal or entropy terms and no spin–orbit coupling. They hold for this slab and coverage, and the slab's size wasn't varied for this case."], "doubts": ["Some of these results are doubtful; see the notes after them."], "reacting_bonds": {"site_and_mechanism": "at an OH bonded to one Ga and one In, with that group's own hydrogen, from a start that also touches an O atom bonded to two Ga and one Zn", "bonds_to_form": ["H96–C108", "In106–O82"], "bonds_to_break": ["O82–H96"], "pairs_that_the_search_drew_together": ["In106–O69"], "bonds_free_to_break_or_stay": ["In106–C107", "In106–C108", "In106–C109", "In106–C110", "In106–C111"]}, "outcome": "One saddle was found on the path. The path's largest rise is from the adsorbed complex to the products apart.", "values": [{"quantity": "barrier", "definition": "The energy of the saddle less that of the adsorbed complex. The path itself starts 0.55 eV above the latter, and no barrier between those two was calculated.", "eV": {"r²SCAN+rVV10": 0.8, "HSE06-D3(BJ)": 0.76, "rev-vdW-DF2": 0.57, "RPBE": 0.12}, "agreement": "The slab's 3 methods with dispersion span 0.23 eV, or 29% of r²SCAN+rVV10's value.", "zero_point_term_to_add_eV": {"r²SCAN+rVV10": -0.15}}, {"quantity": "saddle's energy from the gas", "definition": "The energy of the saddle less that of the reactants apart. It's negative where the saddle lies below the gas's level.", "eV": {"r²SCAN+rVV10": -0.26, "HSE06-D3(BJ)": -0.16, "rev-vdW-DF2": -0.21, "RPBE": 0.81}, "agreement": "The slab's 3 methods with dispersion agree on the sign, and span 0.10 eV, or 38% of r²SCAN+rVV10's value. RPBE, without dispersion, has the opposite sign to r²SCAN+rVV10.", "zero_point_term_to_add_eV": {"r²SCAN+rVV10": -0.13}}, {"quantity": "reverse barrier", "definition": "The energy of the saddle less that of the path's end.", "eV": {"r²SCAN+rVV10": 0.54, "HSE06-D3(BJ)": 0.64, "rev-vdW-DF2": 0.52, "RPBE": 0.7}, "agreement": "The slab's 3 methods with dispersion span 0.12 eV, or 22% of r²SCAN+rVV10's value.", "zero_point_term_to_add_eV": {"r²SCAN+rVV10": -0.12}}, {"quantity": "largest rise", "definition": "Each method's own largest rise from one state to a later one, between the reactants and the products, among the states that it calculated. In r²SCAN+rVV10 it's from the adsorbed complex to the products apart.", "eV": {"r²SCAN+rVV10": 0.83, "HSE06-D3(BJ)": 0.76, "rev-vdW-DF2": 0.57, "RPBE": 0.81}, "agreement": "The slab's 3 methods with dispersion span 0.26 eV, or 31% of r²SCAN+rVV10's value.", "zero_point_term_to_add_eV": {"r²SCAN+rVV10": -0.04}}, {"quantity": "adsorption energy", "definition": "The energy of the adsorbed complex less that of the reactants apart. It's negative where the gas binds, before it reacts. In that state a ligand has slipped on its centre (In106–C107, In106–C110 and In106–C111 parted). Places near the reacting sites were searched, and DFT also began from the lowest pose of a separate search over the whole face.", "eV": {"r²SCAN+rVV10": -1.06, "HSE06-D3(BJ)": -0.92, "rev-vdW-DF2": -0.78, "RPBE": 0.69}, "agreement": "The slab's 3 methods with dispersion agree on the sign, and span 0.28 eV, or 26% of r²SCAN+rVV10's value. RPBE, without dispersion, has the opposite sign to r²SCAN+rVV10.", "zero_point_term_to_add_eV": {"r²SCAN+rVV10": 0.02}}, {"quantity": "reaction energy", "definition": "The energy of the products apart less that of the reactants apart. It's negative where the step releases energy. The surface after was relaxed from this path's end, and may not be in its lowest form.", "eV": {"r²SCAN+rVV10": -0.23, "HSE06-D3(BJ)": -0.25, "rev-vdW-DF2": -0.29, "RPBE": -0.22}, "agreement": "The slab's 3 methods with dispersion agree on the sign, and span 0.06 eV, or 26% of r²SCAN+rVV10's value. RPBE, without dispersion, has the same sign as r²SCAN+rVV10.", "zero_point_term_to_add_eV": {"r²SCAN+rVV10": -0.02}}, {"quantity": "reaction energy before anything leaves", "definition": "The energy of the path's end less that of the reactants apart.", "eV": {"r²SCAN+rVV10": -0.8, "HSE06-D3(BJ)": -0.8, "rev-vdW-DF2": -0.73, "RPBE": 0.11}, "agreement": "The slab's 3 methods with dispersion agree on the sign, and span 0.07 eV, or 9% of r²SCAN+rVV10's value. RPBE, without dispersion, has the opposite sign to r²SCAN+rVV10.", "zero_point_term_to_add_eV": {"r²SCAN+rVV10": -0.01}}, {"quantity": "desorption energy of what leaves", "definition": "The energy of the products apart less that of the path's end. It includes the surface's relaxation afterwards, and no barrier to it was searched for.", "eV": {"r²SCAN+rVV10": 0.57, "HSE06-D3(BJ)": 0.56, "rev-vdW-DF2": 0.44, "RPBE": -0.33}, "agreement": "The slab's 3 methods with dispersion agree on the sign, and span 0.13 eV, or 23% of r²SCAN+rVV10's value. RPBE, without dispersion, has the opposite sign to r²SCAN+rVV10.", "zero_point_term_to_add_eV": {"r²SCAN+rVV10": -0.02}}], "rate_constants": {"about": "log₁₀ of rates in s⁻¹ over one saddle at one site, by harmonic transition-state theory. Each takes its method's energies, and r²SCAN+rVV10's quantum vibrations of the atoms that the zero-point terms cover, with those under 50 cm⁻¹ raised to that. The spread is that of the methods with dispersion. It isn't the whole error, since tunnelling, other paths, anharmonic motion and the other atoms' entropy are left out. None is given where a barrier is too low for the theory, or from a molecule that the method binds by under 3kT. They haven't been checked against measurements, and aren't rates of growth or etching.", "tables": [{"of": "From the gas over the saddle. It's for a free site and an ideal gas at 1 Torr, and holds while adsorbed molecules mostly desorb again. None is given where they would mostly fill the site.", "rates": [{"celsius": 100, "log10_per_second": {"r²SCAN+rVV10": null, "HSE06-D3(BJ)": 4.5, "rev-vdW-DF2": null, "RPBE": -8.6}}, {"celsius": 200, "log10_per_second": {"r²SCAN+rVV10": null, "HSE06-D3(BJ)": 3.9, "rev-vdW-DF2": 4.4, "RPBE": -6.5}}, {"celsius": 300, "log10_per_second": {"r²SCAN+rVV10": 4.3, "HSE06-D3(BJ)": 3.5, "rev-vdW-DF2": 3.9, "RPBE": -5.1}, "spread_in_decades": 0.8}, {"celsius": 400, "log10_per_second": {"r²SCAN+rVV10": 3.9, "HSE06-D3(BJ)": 3.2, "rev-vdW-DF2": 3.6, "RPBE": -4.1}, "spread_in_decades": 0.7}]}, {"of": "From the adsorbed complex over the saddle. The molecule can desorb instead, so this doesn't rank gases by how readily they react.", "rates": [{"celsius": 100, "log10_per_second": {"r²SCAN+rVV10": 4.2, "HSE06-D3(BJ)": 4.8, "rev-vdW-DF2": 7.3, "RPBE": null}, "spread_in_decades": 3.1}, {"celsius": 200, "log10_per_second": {"r²SCAN+rVV10": 6.1, "HSE06-D3(BJ)": 6.6, "rev-vdW-DF2": 8.5, "RPBE": null}, "spread_in_decades": 2.4}, {"celsius": 300, "log10_per_second": {"r²SCAN+rVV10": 7.4, "HSE06-D3(BJ)": 7.7, "rev-vdW-DF2": 9.4, "RPBE": null}, "spread_in_decades": 2.0}, {"celsius": 400, "log10_per_second": {"r²SCAN+rVV10": 8.2, "HSE06-D3(BJ)": 8.6, "rev-vdW-DF2": 9.9, "RPBE": null}, "spread_in_decades": 1.7}]}, {"of": "Backwards from the path's end over the saddle. The molecule can desorb instead, so this doesn't rank gases by how readily they react.", "rates": [{"celsius": 100, "log10_per_second": {"r²SCAN+rVV10": 6.3, "HSE06-D3(BJ)": 4.9, "rev-vdW-DF2": 6.5, "RPBE": null}, "spread_in_decades": 1.6}, {"celsius": 200, "log10_per_second": {"r²SCAN+rVV10": 7.5, "HSE06-D3(BJ)": 6.4, "rev-vdW-DF2": 7.7, "RPBE": null}, "spread_in_decades": 1.3}, {"celsius": 300, "log10_per_second": {"r²SCAN+rVV10": 8.3, "HSE06-D3(BJ)": 7.3, "rev-vdW-DF2": 8.4, "RPBE": null}, "spread_in_decades": 1.1}, {"celsius": 400, "log10_per_second": {"r²SCAN+rVV10": 8.8, "HSE06-D3(BJ)": 8.0, "rev-vdW-DF2": 8.9, "RPBE": null}, "spread_in_decades": 0.9}]}]}, "notes": ["A separate search over sites and conformers found no product of this equation alone that lies more than 0.05 eV below this path's.", "HSE06-D3(BJ)'s exact exchange is on VASP's coarser grid (PRECFOCK = Fast). "], "states": {"about": "All of these are r²SCAN+rVV10's, unless a key names another method. An atom's number is its place in the cell, and a bonded neighbour is any atom within about 1.3 times the sum of the covalent radii, which at a saddle can be a mere contact. Energies count from the surface before the step, with any arriving gas far away. An imaginary wavenumber is from DFT's curvature along a direction that the optimiser's model gave, so its size is roughly a lower limit. Stiff vibrations are the harmonic ones above 1300 cm⁻¹, of the atoms around the reacting bonds alone. A slab's gap and edges are those of the whole thin slab at its k-points, surface states and underside included, so they aren't the material's own. Where a molecule has no bound empty level, its LUMO is a state of its box. The dipole is the whole cell's, and is positive where its positive end is on top. Bader's charges are from VASP's smooth valence density, in basins that critic2 found, and in tests lay up to 0.23 e from those of our DFT code (about 6% of Si's, and 10% of H's). Bader's charges are left out where their basins were doubtful, and on a slab with covalent bonds between like atoms, where their signs can mislead. Hirshfeld's are on another scale, and are usually several times smaller. ", "in_order": [{"state": "the surface before the step", "is": "a minimum", "lengths_Å": {"O82–H96": 0.96}, "stiff_vibrations_per_cm": [3811], "bonded_neighbours_Å": {"O69": "Zn73 1.88, Ga81 1.91, Ga84 1.94", "O82": "H96 0.96, Ga84 1.95, In63 2.11", "H96": "O82 0.96"}, "bader_charges_e": {"O69": -1.25, "O82": -1.3, "H96": 0.66}, "hirshfeld_charges_e": {"O69": -0.39, "O82": -0.3, "H96": 0.17}, "gap_eV": {"r²SCAN+rVV10": 1.87, "HSE06-D3(BJ)": 3.0}, "band_edges_from_the_vacuum_eV": {"r²SCAN+rVV10": {"highest_filled": -5.87, "lowest_empty": -4.0}, "HSE06-D3(BJ)": {"highest_filled": -6.69, "lowest_empty": -3.68}}, "dipole_e_Å": -0.35}, {"state": "the arriving gas", "is": "a molecule of InC₅H₅", "lengths_Å": {"In106–C107": 2.61, "In106–C108": 2.61, "In106–C109": 2.61, "In106–C110": 2.61, "In106–C111": 2.61}, "bonded_neighbours_Å": {"In106": "C111 2.61, C107 2.61, C110 2.61, C108 2.61, C109 2.61", "C107": "H112 1.08, C108 1.42, C111 1.42, In106 2.61", "C108": "H113 1.08, C107 1.42, C109 1.42, In106 2.61", "C109": "H114 1.08, C108 1.42, C110 1.42, In106 2.61", "C110": "H115 1.08, C109 1.42, C111 1.42, In106 2.61", "C111": "H116 1.08, C107 1.42, C110 1.42, In106 2.61"}, "hirshfeld_charges_e": {"In106": 0.23, "C107": -0.09, "C108": -0.09, "C109": -0.09, "C110": -0.09, "C111": -0.09}, "homo_lumo_gap_eV": {"r²SCAN+rVV10": 4.86, "HSE06-D3(BJ)": 5.27}}, {"state": "the adsorbed complex", "is": "a minimum off the path, the lowest that was found with the gas whole, which may lie at another site", "energy_eV": -1.06, "lengths_Å": {"In106–C107": 3.71, "In106–C108": 3.04, "In106–C109": 2.76, "In106–C110": 3.35, "In106–C111": 3.89, "In106–O66": 2.23, "C107–Ga81": 2.21}, "bonded_neighbours_Å": {"O66": "H102 0.97, Ga81 1.92, In106 2.23", "Ga81": "O67 1.89, O79 1.92, O66 1.92, O69 1.99, C107 2.21", "In106": "O66 2.23, O97 2.42", "C107": "H112 1.09, C108 1.43, C111 1.45, Ga81 2.21", "C108": "H113 1.08, C109 1.39, C107 1.43", "C109": "H114 1.08, C108 1.39, C110 1.44", "C110": "H115 1.08, C111 1.38, C109 1.44", "C111": "H116 1.08, C110 1.38, C107 1.45"}, "hirshfeld_charges_e": {"O66": -0.32, "Ga81": 0.46, "In106": 0.26, "C107": -0.12, "C108": -0.07, "C109": -0.09, "C110": -0.08, "C111": -0.07}, "gap_eV": {"r²SCAN+rVV10": 1.46, "HSE06-D3(BJ)": 2.05}, "dipole_e_Å": -0.21, "other_bonds_since_the_reactants": "O66–In106, Ga81–C107 and O97–In106 formed"}, {"state": "the path's start", "is": "a minimum", "energy_eV": -0.51, "lengths_Å": {"H96–C108": 1.88, "In106–O82": 2.53, "O82–H96": 1.01, "In106–O69": 2.37, "In106–C107": 3.16, "In106–C108": 3.74, "In106–C109": 3.64, "In106–C110": 2.97, "In106–C111": 2.58}}, {"state": "the saddle", "is": "a saddle", "energy_eV": -0.26, "lengths_Å": {"H96–C108": 1.37, "In106–O82": 2.37, "O82–H96": 1.29, "In106–O69": 2.35, "In106–C107": 3.15, "In106–C108": 3.57, "In106–C109": 3.61, "In106–C110": 3.1, "In106–C111": 2.76}, "angles_deg": {"O82–H96–C108": 172, "In106–C108–H96": 44, "H96–O82–In106": 93, "C107–In106–O82": 65, "C108–In106–O82": 48, "C109–In106–O82": 61, "C110–In106–O82": 83, "C111–In106–O82": 88}, "imaginary_wavenumber_per_cm": 1051, "bonded_neighbours_Å": {"O69": "Zn73 1.92, Ga81 1.94, Ga84 2.04, In106 2.35", "O82": "Ga84 1.94, In63 2.11, In106 2.37", "H96": "C108 1.37", "In106": "O69 2.35, O82 2.37", "C107": "H112 1.08, C111 1.39, C108 1.44", "C108": "H113 1.09, H96 1.37, C107 1.44, C109 1.45", "C109": "H114 1.08, C110 1.38, C108 1.45", "C110": "H115 1.08, C109 1.38, C111 1.44", "C111": "H116 1.08, C107 1.39, C110 1.44"}, "hirshfeld_charges_e": {"O69": -0.36, "O82": -0.32, "H96": 0.06, "In106": 0.29, "C107": -0.07, "C108": -0.1, "C109": -0.06, "C110": -0.08, "C111": -0.09}, "gap_eV": {"r²SCAN+rVV10": 1.22, "HSE06-D3(BJ)": 1.79}, "dipole_e_Å": -0.45}, {"state": "the path's end", "is": "a minimum", "energy_eV": -0.8, "lengths_Å": {"H96–C108": 1.1, "In106–O82": 2.2, "O82–H96": 2.78, "In106–O69": 2.33, "In106–C107": 3.6, "In106–C108": 4.01, "In106–C109": 3.8, "In106–C110": 3.28, "In106–C111": 3.14}, "bonded_neighbours_Å": {"O69": "Zn73 1.92, Ga81 1.94, Ga84 2.07, In106 2.33", "O82": "Ga84 1.89, In63 2.07, In106 2.20", "H96": "C108 1.10", "In106": "O82 2.20, O69 2.33", "C107": "H112 1.08, C111 1.35, C108 1.49", "C108": "H113 1.10, H96 1.10, C107 1.49, C109 1.49", "C109": "H114 1.08, C110 1.35, C108 1.49", "C110": "H115 1.08, C109 1.35, C111 1.46", "C111": "H116 1.08, C107 1.35, C110 1.46"}, "hirshfeld_charges_e": {"O69": -0.36, "O82": -0.4, "H96": 0.03, "In106": 0.29, "C107": -0.04, "C108": -0.07, "C109": -0.04, "C110": -0.06, "C111": -0.06}, "gap_eV": {"r²SCAN+rVV10": 1.67, "HSE06-D3(BJ)": 2.25}, "dipole_e_Å": -0.28}, {"state": "the surface after the step", "is": "a minimum", "lengths_Å": {"In106–O82": 2.18, "In106–O69": 2.31}, "bonded_neighbours_Å": {"O69": "Zn73 1.92, Ga81 1.95, Ga84 2.07, In106 2.31", "O82": "Ga84 1.89, In63 2.07, In106 2.18", "In106": "O82 2.18, O69 2.31"}, "bader_charges_e": {"O69": -1.3, "O82": -1.28, "In106": 0.76}, "hirshfeld_charges_e": {"O69": -0.36, "O82": -0.41, "In106": 0.31}, "gap_eV": {"r²SCAN+rVV10": 1.84, "HSE06-D3(BJ)": 2.55}, "band_edges_from_the_vacuum_eV": {"r²SCAN+rVV10": {"highest_filled": -5.82, "lowest_empty": -3.98}, "HSE06-D3(BJ)": {"highest_filled": -6.21, "lowest_empty": -3.66}}, "dipole_e_Å": -0.34}, {"state": "the leaving gas", "is": "a molecule of C₅H₆", "lengths_Å": {"H96–C108": 1.1}, "bonded_neighbours_Å": {"H96": "C108 1.10", "C107": "H112 1.08, C111 1.35, C108 1.50", "C108": "H113 1.10, H96 1.10, C107 1.50, C109 1.50", "C109": "H114 1.08, C110 1.35, C108 1.50", "C110": "H115 1.08, C109 1.35, C111 1.46", "C111": "H116 1.08, C107 1.35, C110 1.46"}, "hirshfeld_charges_e": {"H96": 0.06, "C107": -0.05, "C108": -0.07, "C109": -0.05, "C110": -0.06, "C111": -0.06}, "homo_lumo_gap_eV": {"r²SCAN+rVV10": 4.14, "HSE06-D3(BJ)": 4.99}}]}, "structures": {"about": "Positions in Å of the reacting groups and the atoms that hold them, with the vacuum along +z. The slab is periodic in its plane, so two bonded atoms may be printed a cell apart. The minima and saddles are r²SCAN+rVV10's.", "the path's start": "In63 12.37 2.58 16.11; O69 10.27 6.67 17.01; Zn73 10.24 8.44 16.27; Ga81 8.41 6.37 16.54; O82 11.59 4.24 17.21; Ga84 10.97 5.32 15.68; H96 10.84 3.84 17.75; In106 11.64 6.15 18.88; C107 10.59 3.38 20.00; C108 9.74 2.93 18.98; C109 8.75 3.93 18.74; C110 8.99 5.00 19.61; C111 10.15 4.68 20.39; H112 11.42 2.84 20.43; H113 9.77 1.95 18.51; H114 7.90 3.84 18.07; H115 8.37 5.87 19.71; H116 10.46 5.20 21.28", "the saddle": "In63 12.38 2.60 16.13; O69 10.29 6.67 17.03; Zn73 10.27 8.43 16.26; Ga81 8.43 6.38 16.54; O82 11.59 4.22 17.22; Ga84 11.00 5.28 15.71; H96 10.69 3.58 17.90; In106 11.71 6.00 18.78; C107 10.63 3.28 19.94; C108 9.86 2.94 18.77; C109 8.78 3.90 18.71; C110 8.97 4.85 19.69; C111 10.13 4.47 20.45; H112 11.50 2.74 20.30; H113 9.80 1.93 18.36; H114 7.95 3.88 18.01; H115 8.35 5.71 19.86; H116 10.49 4.98 21.34", "the path's end": "In63 12.35 2.61 16.17; O69 10.29 6.67 17.05; Zn73 10.28 8.40 16.23; Ga81 8.44 6.38 16.54; O82 11.72 4.30 17.18; Ga84 11.02 5.27 15.71; H96 9.80 2.40 17.80; In106 11.49 5.74 18.82; C107 10.08 2.62 19.94; C108 9.21 2.44 18.74; C109 8.33 3.64 18.76; C110 8.66 4.42 19.81; C111 9.75 3.78 20.55; H112 10.86 1.93 20.23; H113 8.65 1.50 18.77; H114 7.53 3.84 18.05; H115 8.18 5.35 20.07; H116 10.20 4.18 21.45"}, "notes_on_the_results": {"doubts": ["The path's start lies 0.55 eV above the adsorbed complex. No path up to it was converged, so a higher saddle may lie there. Or a much easier way may start from that complex.", "The path starts where In106–C108 and In106–C109 parted already. No path up to there was converged, so a higher saddle may come first."]}, "run_times": ["search for the step's paths with the learned potential PET-MAD and D3(BJ) (116 atoms): 5,555 s on 16 vCPUs (AMD EPYC).", "first guesses at the step's saddles with the learned potential PET-MAD and D3(BJ) (116 atoms): 444 s on 16 vCPUs (AMD EPYC).", "searches for saddles and their ends with a learned potential, and not DFT, 3 runs (116 atoms): 31 to 190 s each on one shared H100.", "turning groups about their bonds, with no energies: 3 s on 4 vCPUs (AMD EPYC).", "relaxations with a learned potential, and not DFT, 2 runs (105 to 116 atoms): 14 to 35 s each on one shared H100.", "checks of the proposed structures with the learned potential PET-MAD and D3(BJ), 2 runs (116 atoms): 79 to 266 s each on 8 vCPUs (AMD EPYC).", "r²SCAN+rVV10 relaxation in VASP, with the learned potential PET-MAD choosing the steps, 12 runs (105 to 116 atoms): 792 to 5,591 s each on 32 vCPUs (AMD EPYC, Intel Xeon).", "r²SCAN+rVV10 single point in VASP, after a rough start in RPBE, 15 runs (105 to 116 atoms): 622 to 2,093 s each on 32 vCPUs (AMD EPYC, Intel Xeon).", "r²SCAN+rVV10 relaxation of a molecule in VASP, with the learned potential PET-MAD choosing the steps, 3 runs (11 atoms): 121 to 1,718 s each on 8 vCPUs (AMD EPYC).", "r²SCAN+rVV10 single point of a molecule in VASP, after a rough start in RPBE, 3 runs (11 atoms): 123 to 241 s each on 8 vCPUs (AMD EPYC, Intel Xeon).", "r²SCAN+rVV10 search for saddles and their ends in VASP, with the learned potential PET-MAD choosing the steps, 3 runs (116 atoms): 16,037 to 39,475 s each on 32 vCPUs (AMD EPYC, Intel Xeon).", "search for the lowest product with the learned potential PET-MAD and D3(BJ) (116 atoms): 291 s on 16 vCPUs (Intel Xeon).", "relaxations with the learned potential PET-MAD and D3(BJ) (105 atoms): 102 s on 16 vCPUs (Intel Xeon).", "rev-vdW-DF2 single point of a molecule in VASP, after a rough start in RPBE, 2 runs (11 atoms): 69 to 110 s each on 8 vCPUs (AMD EPYC).", "RPBE single point of a molecule in VASP, after a rough start in RPBE, 2 runs (11 atoms): 39 to 67 s each on 8 vCPUs (AMD EPYC).", "HSE06-D3(BJ) single point of a molecule in VASP, after a rough start in RPBE, 2 runs (11 atoms): 56 to 160 s each on 8 vCPUs (AMD EPYC).", "rev-vdW-DF2 single point in VASP, after a rough start in RPBE, 5 runs (105 to 116 atoms): 628 to 1,807 s each on 16 vCPUs (AMD EPYC).", "RPBE single point in VASP, after a rough start in RPBE, 5 runs (105 to 116 atoms): 409 to 838 s each on 16 vCPUs (AMD EPYC, Intel Xeon).", "HSE06-D3(BJ) single point in VASP, after a rough start in RPBE, 5 runs (105 to 116 atoms): 1,238 to 2,308 s each on 32 vCPUs (AMD EPYC, Intel Xeon).", "r²SCAN+rVV10 force constants by finite differences in VASP, 5 runs (105 to 116 atoms): 8,728 to 32,729 s each on 32 vCPUs (AMD EPYC, Intel Xeon).", "r²SCAN+rVV10 force constants by finite differences in VASP, 2 runs (11 atoms): 2,968 to 6,240 s each on 8 vCPUs (AMD EPYC)."]}